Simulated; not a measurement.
{"material": "amorphous SiO₂/largely crystalline HfO₂ with an oxide layer of 75% Ti and 25% Sr", "family": "dipole layers between amorphous silica and largely crystalline hafnia", "design": {"dopant": "Ti", "codopant": "Sr", "share": 25}, "added_cations_1e14_per_cm2": {"Sr": 1.81, "Ti": 5.44}, "method": "Learned potentials made this structure. NEP89 quenched the two films, and PET-MAD relaxed them, and then, with every mass set to 25 u, melted the middle of the stack at 5000 K, held it at 3200 K for 4.5 ps, cooled it to 1400 K in 9 ps and then to 100 K, and relaxed it. r²SCAN at 500 eV (PAW, Γ point, dipole correction) then relaxed it for up to 12 steps, towards 0.12 eV/Å. Atoms tagged 0 stayed where the potentials put them, and those tagged 2 moved as one body. The undoped stacks' and crystalline oxides' values were calculated beforehand in the DFT code, with the same PAW files. A threshold shift is the vacuum step of a blank, which is the same stack with a layer of HfO₂, less this stack's.", "check_against_measurements": "This method missed its check: for six elements, differences between mean shifts were 0.32 V off, where 0.25 was allowed and predicting no change gives 0.44. That supports a large change's direction, and not its size. The other quantities are unchecked. Measured with Sr alone, in other stacks: the most negative of five caps of unknown dose (Kirsch et al., Applied Physics Letters, 2008), whose shifts were 0.25 to 0.6 V in size (Sivasubramani et al., VLSI Symposium 2007). Measured with Ti alone, in other stacks: about +0.25 V for 1 nm of its oxide (Maeng et al., Applied Physics Letters 96, 082905, 2010).", "limits": "There is no silicon channel, gate metal or fixed charge, and the layer was put at the interface by hand. The potentials have no explicit long-range electrostatics. PET-MAD's energies favour large dipoles more than r²SCAN's do, so it probably exaggerates differences between layers. The slab's free faces can set its gap. The melt's height is fixed by an assumed volume for each oxide, which the added thickness mostly repeats.", "note": "This is one small glass. Its step scatters from glass to glass by 0.6 to 1.2 V, depending on the layer, so only the mean of many is a prediction. A state's shares are as the DFT code divides it among the atoms, and another division would give other shares.", "zero_of_the_shifts": "The blank only adds HfO₂ to HfO₂, which should shift nothing, yet its vacuum step lies 0.26 ± 0.05 V from that of the stack with no layer, for an unknown cause. So the zero of these shifts is unsure by about that much, and those from the blank were mostly more negative than the measured ones.", "threshold_shift_of_all_cells_V": {"mean": -0.443, "standard_error": 0.079, "cells": 128, "mean_from_the_stack_with_no_layer": -0.178}, "r2SCAN": {"vacuum_step_hafnia_less_silica_eV": -1.296, "slab_gap_eV": 3.449, "highest_filled_state_shares": {"O": 0.94, "Si": 0.04, "Hf": 0.0, "Ti": 0.0, "Sr": 0.01}, "lowest_empty_state_shares": {"O": 0.22, "Si": 0.01, "Hf": 0.03, "Ti": 0.74, "Sr": 0.0}, "threshold_shift_V": -1.09, "largest_force_left_eV_per_angstrom": 0.109, "dopants": {"Sr": {"effective_coordination_number": 4.39, "oxygen_bond_angstrom": 2.48, "share_of_its_oxygens_on_Si": 0.62, "share_of_its_oxygens_on_Hf": 0.5}, "Ti": {"effective_coordination_number": 4.29, "oxygen_bond_angstrom": 1.866, "share_of_its_oxygens_on_Si": 0.42, "share_of_its_oxygens_on_Hf": 0.54}}, "Si_O_Si_bridges": 41, "oxygens_on_one_Si": 14, "O_O_bonds": 0}, "structure_from_the_learned_potentials": {"cell_angstrom": [10.5, 10.5, 29.0], "elements": "O Si Si Si O O O Si O O O Si Si O Si O Si Si Si O Si O O Si O O O Si Si O O O O O Si O O Si O O Si O O O O Si O O Si O O O O Si O Si O O O Si Si O O Si O O O O O O O O Hf O O Hf O O O O Hf O O Hf Hf O Hf O O O Hf O Hf O O O O O Hf O Hf O O O Hf O O Hf O O Hf Hf O O Hf O O O O Hf Hf O O O O Hf O Hf O O Hf O O O Hf O O O Hf O Hf O O Hf Ti O O O Ti O O O O Ti O O O O Ti O Ti O Ti O Sr Sr", "tags": "1110001111100100011011100101100111000101100000110010101100000111001000012121221112122112221111122121211122121111212222112211112222121122222211211111111111111111111111", "positions_angstrom": [[3.945, 2.683, 12.226], [4.179, 4.093, 11.462], [6.387, 7.386, 9.228], [1.159, 3.825, 6.01], [6.919, 7.622, 6.026], [6.469, 1.469, 6.247], [10.184, 4.017, 9.871], [9.379, 2.702, 10.356], [3.93, 9.651, 11.466], [7.608, 0.555, 11.4], [1.864, 1.257, 12.686], [8.874, 3.632, 6.335], [10.361, 4.846, 8.511], [10.163, 4.712, 13.86], [3.841, 4.795, 5.814], [1.033, 4.197, 7.597], [7.846, 0.888, 6.924], [7.119, 1.152, 9.939], [4.6, 9.882, 10.03], [4.77, 3.497, 5.415], [6.705, 5.529, 11.831], [9.951, 1.261, 9.905], [1.382, 9.247, 13.463], [8.081, 8.376, 6.91], [1.217, 0.791, 8.247], [8.182, 5.026, 12.255], [1.856, 8.238, 7.428], [0.976, 10.466, 12.474], [0.421, 0.032, 9.445], [8.982, 2.022, 6.629], [10.392, 9.069, 8.879], [5.81, 4.245, 11.542], [6.031, 6.315, 13.109], [6.976, 6.375, 15.478], [2.26, 1.358, 7.144], [3.602, 4.779, 7.413], [3.718, 9.927, 8.637], [9.017, 3.908, 13.072], [2.317, 4.683, 5.221], [7.78, 2.678, 10.024], [7.707, 5.962, 16.861], [7.567, 8.204, 8.469], [1.594, 2.268, 5.995], [10.159, 4.002, 5.384], [4.715, 6.122, 5.492], [6.066, 3.047, 6.298], [3.38, 5.338, 11.982], [5.509, 8.533, 9.902], [0.318, 7.854, 7.903], [0.245, 6.421, 8.677], [1.04, 10.058, 10.889], [8.157, 9.908, 6.368], [4.064, 1.002, 14.271], [4.162, 3.597, 8.355], [9.583, 2.773, 11.977], [5.554, 6.143, 14.703], [7.372, 3.883, 5.774], [3.384, 2.216, 7.956], [7.768, 0.681, 8.51], [3.17, 9.232, 7.261], [5.41, 7.195, 6.502], [3.9, 3.881, 9.875], [6.843, 6.44, 10.474], [3.095, 2.019, 13.412], [5.585, 6.609, 8.017], [2.811, 0.039, 6.368], [5.545, 0.751, 9.921], [9.612, 7.793, 6.782], [8.996, 4.578, 7.658], [4.389, 8.449, 6.57], [5.712, 3.369, 7.87], [4.985, 4.799, 15.44], [4.211, 0.106, 23.35], [4.334, 7.562, 17.649], [5.683, 0.107, 21.965], [2.906, 10.49, 19.628], [2.918, 8.864, 23.722], [8.203, 7.105, 21.771], [7.006, 1.943, 20.109], [6.886, 8.826, 20.098], [0.382, 2.005, 18.515], [8.206, 3.606, 21.772], [9.369, 9.15, 19.388], [4.211, 3.606, 23.353], [6.795, 5.359, 22.256], [4.318, 0.21, 18.188], [0.585, 5.306, 18.227], [5.678, 7.108, 21.963], [0.112, 1.856, 23.773], [0.111, 8.858, 23.775], [7.642, 0.605, 16.343], [10.056, 6.838, 19.048], [7.856, 3.629, 19.33], [9.794, 3.908, 18.882], [1.933, 7.024, 17.98], [2.958, 0.107, 21.764], [5.359, 8.855, 23.778], [4.277, 8.864, 19.893], [9.463, 3.606, 23.353], [7.248, 10.151, 18.025], [1.544, 5.361, 22.251], [4.348, 5.51, 19.865], [1.776, 5.375, 20.038], [9.854, 1.512, 20.113], [1.548, 1.858, 22.25], [0.427, 7.11, 21.96], [9.34, 5.87, 16.641], [6.798, 1.856, 22.258], [2.189, 1.883, 20.051], [1.751, 8.742, 20.057], [5.587, 9.024, 18.311], [8.218, 7.308, 19.702], [5.683, 3.608, 21.966], [7.394, 5.406, 20.094], [1.547, 8.859, 22.248], [0.432, 0.108, 21.959], [0.109, 5.358, 23.775], [5.356, 5.358, 23.779], [1.268, 0.082, 18.378], [3.292, 3.823, 19.706], [9.461, 7.107, 23.352], [8.209, 0.1, 21.772], [1.146, 4.954, 16.289], [7.297, 7.189, 17.901], [9.655, 7.559, 14.422], [8.301, 0.39, 19.641], [2.956, 3.609, 21.768], [9.466, 0.104, 23.352], [8.169, 5.359, 23.726], [8.172, 1.859, 23.727], [0.507, 8.65, 18.407], [2.916, 5.363, 23.722], [2.37, 3.124, 14.339], [1.886, 3.593, 18.206], [6.796, 8.857, 22.256], [2.951, 7.116, 21.766], [0.43, 3.609, 21.96], [2.919, 1.86, 23.721], [4.208, 7.109, 23.351], [5.359, 1.856, 23.778], [3.285, 7.087, 19.611], [1.752, 6.771, 14.658], [8.169, 8.856, 23.729], [2.886, 7.737, 16.135], [8.364, 1.129, 13.003], [7.357, 0.329, 14.18], [4.453, 7.364, 14.761], [7.17, 4.501, 17.474], [0.099, 6.042, 15.012], [0.816, 8.526, 16.378], [6.171, 2.031, 16.319], [3.646, 2.432, 16.521], [5.751, 9.929, 16.114], [5.281, 3.476, 16.811], [0.676, 2.075, 16.455], [9.956, 0.158, 13.114], [8.749, 1.633, 17.865], [9.288, 10.1, 15.794], [4.283, 0.564, 16.174], [3.136, 9.674, 15.967], [1.941, 3.22, 16.099], [8.196, 2.81, 13.934], [10.417, 9.114, 14.832], [4.897, 3.35, 18.579], [5.416, 9.569, 13.474], [2.698, 7.44, 12.381]]}, "structure_after_r2SCAN": {"cell_angstrom": [10.5, 10.5, 29.0], "elements": "O Si Si Si O O O Si O O O Si Si O Si O Si Si Si O Si O O Si O O O Si Si O O O O O Si O O Si O O Si O O O O Si O O Si O O O O Si O Si O O O Si Si O O Si O O O O O O O O Hf O O Hf O O O O Hf O O Hf Hf O Hf O O O Hf O Hf O O O O O Hf O Hf O O O Hf O O Hf O O Hf Hf O O Hf O O O O Hf Hf O O O O Hf O Hf O O Hf O O O Hf O O O Hf O Hf O O Hf Ti O O O Ti O O O O Ti O O O O Ti O Ti O Ti O Sr Sr", "tags": "1110001111100100011011100101100111000101100000110010101100000111001000012121221112122112221111122121211122121111212222112211112222121122222211211111111111111111111111", "positions_angstrom": [[3.983, 2.78, 12.126], [4.217, 4.207, 11.412], [6.382, 7.405, 9.215], [1.159, 3.825, 6.01], [6.919, 7.622, 6.026], [6.469, 1.469, 6.247], [10.211, 4.031, 9.874], [9.383, 2.724, 10.331], [3.932, 9.753, 11.433], [7.607, 0.631, 11.375], [1.837, 1.441, 12.539], [8.874, 3.632, 6.335], [10.361, 4.846, 8.511], [10.237, 4.847, 13.765], [3.841, 4.795, 5.814], [1.033, 4.197, 7.597], [7.846, 0.888, 6.924], [7.12, 1.201, 9.912], [4.62, 9.921, 10.003], [4.77, 3.497, 5.415], [6.735, 5.604, 11.784], [9.963, 1.275, 9.92], [1.491, 9.44, 13.445], [8.081, 8.376, 6.91], [1.217, 0.791, 8.247], [8.183, 5.085, 12.277], [1.856, 8.238, 7.428], [1.034, 10.584, 12.406], [0.419, 0.04, 9.433], [8.982, 2.022, 6.629], [10.392, 9.069, 8.879], [5.845, 4.32, 11.5], [6.03, 6.471, 12.977], [6.975, 6.676, 15.316], [2.26, 1.358, 7.144], [3.602, 4.779, 7.413], [3.718, 9.927, 8.637], [9.064, 3.996, 13.076], [2.317, 4.683, 5.221], [7.796, 2.722, 9.961], [7.731, 6.26, 16.683], [7.567, 8.204, 8.469], [1.594, 2.268, 5.995], [10.159, 4.002, 5.384], [4.715, 6.122, 5.492], [6.066, 3.047, 6.298], [3.44, 5.466, 11.921], [5.506, 8.548, 9.911], [0.318, 7.854, 7.903], [0.245, 6.421, 8.677], [1.086, 10.074, 10.853], [8.157, 9.908, 6.368], [4.013, 1.173, 14.162], [4.162, 3.597, 8.355], [9.55, 2.843, 11.952], [5.557, 6.395, 14.562], [7.372, 3.883, 5.774], [3.384, 2.216, 7.956], [7.768, 0.681, 8.51], [3.17, 9.232, 7.261], [5.41, 7.195, 6.502], [3.908, 3.959, 9.847], [6.922, 6.466, 10.416], [3.072, 2.183, 13.287], [5.585, 6.609, 8.017], [2.811, 0.039, 6.368], [5.552, 0.789, 9.872], [9.612, 7.793, 6.782], [8.996, 4.578, 7.658], [4.389, 8.449, 6.57], [5.712, 3.369, 7.87], [4.967, 5.077, 15.31], [4.27, 0.43, 23.165], [4.385, 7.844, 17.476], [5.742, 0.431, 21.78], [2.939, 10.804, 19.447], [2.977, 9.187, 23.537], [8.262, 7.429, 21.586], [7.061, 2.265, 19.926], [6.934, 9.139, 19.922], [0.401, 2.306, 18.316], [8.266, 3.93, 21.587], [9.399, 9.465, 19.179], [4.27, 3.93, 23.168], [6.854, 5.683, 22.072], [4.364, 0.541, 18.041], [0.626, 5.61, 18.081], [5.737, 7.431, 21.778], [0.171, 2.18, 23.588], [0.17, 9.182, 23.59], [7.685, 0.9, 16.191], [10.097, 7.149, 18.88], [7.884, 3.958, 19.154], [9.815, 4.217, 18.685], [1.983, 7.318, 17.821], [3.017, 0.431, 21.579], [5.418, 9.179, 23.593], [4.316, 9.178, 19.716], [9.522, 3.93, 23.168], [7.26, 10.485, 17.871], [1.604, 5.685, 22.066], [4.377, 5.81, 19.692], [1.816, 5.677, 19.863], [9.914, 1.812, 19.931], [1.607, 2.182, 22.065], [0.486, 7.434, 21.775], [9.357, 6.155, 16.45], [6.857, 2.18, 22.073], [2.237, 2.193, 19.881], [1.789, 9.051, 19.874], [5.62, 9.325, 18.136], [8.263, 7.632, 19.516], [5.742, 3.931, 21.781], [7.437, 5.728, 19.914], [1.606, 9.183, 22.064], [0.491, 0.432, 21.774], [0.168, 5.682, 23.591], [5.415, 5.682, 23.594], [1.312, 0.385, 18.187], [3.324, 4.12, 19.527], [9.52, 7.431, 23.168], [8.268, 0.424, 21.587], [1.19, 5.246, 16.152], [7.351, 7.492, 17.722], [9.676, 7.769, 14.211], [8.347, 0.704, 19.468], [3.015, 3.933, 21.584], [9.525, 0.428, 23.167], [8.228, 5.683, 23.541], [8.231, 2.183, 23.542], [0.543, 8.96, 18.236], [2.975, 5.687, 23.537], [2.377, 3.344, 14.159], [1.921, 3.881, 18.032], [6.855, 9.181, 22.071], [3.01, 7.44, 21.582], [0.489, 3.933, 21.775], [2.978, 2.184, 23.536], [4.267, 7.433, 23.166], [5.418, 2.18, 23.594], [3.336, 7.394, 19.438], [1.78, 6.97, 14.484], [8.228, 9.18, 23.544], [2.901, 7.979, 15.979], [8.414, 1.244, 12.942], [7.372, 0.472, 14.089], [4.466, 7.624, 14.591], [7.199, 4.806, 17.296], [0.127, 6.275, 14.848], [0.828, 8.707, 16.204], [6.207, 2.313, 16.152], [3.675, 2.708, 16.355], [5.758, 10.206, 15.982], [5.3, 3.738, 16.652], [0.722, 2.361, 16.253], [9.994, 0.237, 13.012], [8.824, 1.918, 17.671], [9.308, 10.305, 15.695], [4.282, 0.824, 16.058], [3.138, 9.914, 15.919], [1.975, 3.516, 15.918], [8.325, 2.884, 13.998], [10.416, 9.317, 14.699], [4.948, 3.637, 18.425], [5.424, 9.758, 13.395], [2.71, 7.574, 12.253]]}, "run_times": ["melt and quench of 2 cells with the learned potential PET-MAD, 64 runs (166 atoms): 2,059 to 6,243 s each on 4 vCPUs (AMD EPYC, Intel Xeon).", "r²SCAN relaxation, 128 runs (166 atoms): 95 to 902 s each on 16 vCPUs (AMD EPYC, Intel Xeon).", "HSE06 single point, 4 runs (166 atoms): 474 to 616 s each on 16 vCPUs (AMD EPYC)."]}